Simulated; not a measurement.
{"step": "CH2NH2* → CH2* + NH2*", "face": "Mo(110)", "about": "Part of a network of reactions for the thermal atomic layer deposition of Mo on itself. The slab was cut from the crystal at rev-vdW-DF2's lattice (a = 3.149 Å), and is 6.7 Å thick, with its lowest 50% of atoms held. In rev-vdW-DF2's tests of this slab with Cl, CO and an adatom, a finer k-mesh than the energies' moved an energy of adsorption by up to 0.03 eV (1.5%), a wider cell (where the site was the same) by 0.02 eV (0.8%), and more held layers by 0.02 eV (0.9%), where the percentages are of those energies' mean size. ", "method": "Plane-wave PAW DFT in our DFT code. rev-vdW-DF2 made the structures and vibrations, from starts that learned potentials proposed, and r²SCAN+rVV10, optB88-vdW and RPBE are single points on those structures. optB88-vdW is close kin to rev-vdW-DF2, so their agreement shows little, and RPBE has no dispersion, so it binds large fragments too weakly. A star marks what is adsorbed. Each fragment is alone in its cell on a clean face, where a film that grows is crowded and rough. Energies are electronic, with no zero-point energy unless they say so. The slab is Mo64, with its lowest 32 atoms held, in a cell of 1.12 nm² by 22.5 Å, with a dipole correction. Its k-mesh is 2×2 shifted for structures and 3×3 for energies, which are extrapolated from a Gaussian smearing of 0.2 eV. Each energy had a search for lower electronic states. rev-vdW-DF2's also tested for a magnet, and the other methods have spin only where it found one. Wavenumbers are with the slab held still, so by the reduced mass the stretch of a bond to one of its atoms is too low, by up to about half where that atom is much the lighter. Reactants and products are each at their lowest found, and apart, from runs that aren't among those timed here. Atoms count as bonded within 1.22 times the sum of their covalent radii plus 0.1 Å, and hollows of different stacking aren't told apart.", "search": "The learned potential PET-MAD began 18 scans and 40 guesses with the bonds half made, and refined the lowest, which it also tried at 24 other places. Another learned potential climbed from 32 copies of the lowest tops. DFT tried 2 of the lowest paths, and a lower one may exist. Moves between sites and conformers are taken to be faster than the step. One calculator jumped between all these structures, which is the likely cause of any warning on its trajectory's energy.", "known_errors": ["Against 15 barriers of small molecules on Ru, Rh, Ir and NiAl, derived from measurements (three are those of functionals that match molecular beams, one of them RPBE), the mean absolute error was 0.41 eV (46% of the mean size) in rev-vdW-DF2, 0.50 (55%) in r²SCAN+rVV10, 0.35 (39%) in optB88-vdW and 0.16 (18%) in RPBE. On average rev-vdW-DF2 put the 7 from the gas 0.56 eV (77%) too low, the 5 splittings on the surface 0.29 eV (31%) too low and the 3 recombinations 0.28 eV (22%) too high. In rev-vdW-DF2, 29 differences between them of over 0.2 eV (0.87 on average) were 58% off, and 86% had the right sign. So rev-vdW-DF2 missed our pass mark (0.2 eV and 25%, with differences under 50% off and 85% right in sign). RPBE met it. Trends between faces are barely tested. No measured case had a halogen, a precursor or a large ligand, or was on Mo or a silicide.", "A random 162 steps were searched again on PET-MAD alone, about three times as hard and from another seed. In rev-vdW-DF2 its top was over 0.1 eV lower (about 14% of a typical barrier) in 24, and that much higher in 11. Only 10 of the lower ones were converged saddles that lead to the products, and those were at most 0.5 eV lower.", "As a test of the program alone, VASP made r²SCAN+rVV10 single points on the same structures for 1099 steps of smaller fragments without spin. Its barriers differed from our DFT code's by a mean 0.004 eV (0.6% of their mean size), and by at most 0.03."], "outcome": "The top is a saddle that was converged on DFT's forces, with a negative curvature along its mode. DFT relaxations from its two sides gave the structures before and after it. Those could stop at 0.05 eV/Å, so either may be a shelf and no true minimum.", "top_above_the_reactants_eV": {"rev-vdW-DF2": 0.81, "r²SCAN+rVV10": 0.85, "optB88-vdW": 0.8, "RPBE": 0.81, "range": "0.05 eV, 6% of their mean size (0.05 eV without RPBE)"}, "reaction_energy_eV": {"rev-vdW-DF2": -0.9, "r²SCAN+rVV10": -1.02, "optB88-vdW": -0.9, "RPBE": -0.86, "range": "0.16 eV, 17% of their mean size (0.12 eV without RPBE)", "signs": "agree"}, "rates": {"about": "By transition-state theory, at kT/h over the highest in free energy of the top and the two sides, with no tunnelling, diffusion or count of equivalent paths. Where two fragments meet, a constant is per site, and is to be multiplied by both coverages. The adsorbate's atoms vibrate harmonically on a rigid slab, with imaginary modes and those under 50 cm⁻¹ raised to that, which understates the entropy of what is loosely bound.", "°C": [200, 300, 400], "forward": {"rev-vdW-DF2_zero_point_change_to_the_top_eV": -0.12, "rev-vdW-DF2_prefactor_over_the_top_at_300_°C_per_s": "8.5e+12", "log10_rate_constant_per_s": {"rev-vdW-DF2": [5.5, 6.9, 7.9], "r²SCAN+rVV10": [5.1, 6.5, 7.6], "optB88-vdW": [5.7, 7.0, 8.0], "RPBE": [5.5, 6.9, 7.8], "range": [0.6, 0.5, 0.4], "range_without_RPBE": [0.6, 0.5, 0.4]}}, "backward": {"rev-vdW-DF2_zero_point_change_to_the_top_eV": 0.03, "rev-vdW-DF2_prefactor_over_the_top_at_300_°C_per_s": "2.6e+12", "log10_rate_constant_per_s": {"rev-vdW-DF2": [-6.1, -2.9, -0.6], "r²SCAN+rVV10": [-7.8, -4.3, -1.8], "optB88-vdW": [-6.0, -2.8, -0.5], "RPBE": [-5.7, -2.5, -0.3], "range": [2.1, 1.8, 1.5], "range_without_RPBE": [1.8, 1.5, 1.3]}}}, "in_rev-vdW-DF2": {"apart": {"CH2NH2*": "C to 2 Mo; N to 1 Mo", "CH2*": "C to 3 Mo; H to 1 Mo", "NH2*": "N to 2 Mo"}, "along_the_path": {"before": {"eV_against_the_top_on_the_structures_mesh": -0.78, "parting_C1–N4_Å": 1.49, "bonded": "C to 2 Mo; N to 1 Mo"}, "top": {"eV_against_the_top_on_the_structures_mesh": 0.0, "parting_C1–N4_Å": 2.07, "bonded": "C to 3 Mo; H to 1 Mo; N to 1 Mo"}, "after": {"eV_against_the_top_on_the_structures_mesh": -1.62, "parting_C1–N4_Å": 3.09, "bonded": "C to 3 Mo; H to 1 Mo; N to 2 Mo"}}, "at_the_top": {"bonds_to_the_slab_Å": {"C1–Mo(s)": [2.17, 2.28, 2.49], "H2–Mo(s)": [2.1], "N4–Mo(s)": [2.07]}, "own_bonds_Å": {"C1–H2": 1.14, "C1–H3": 1.1, "N4–H5": 1.02, "N4–H6": 1.03}, "bader_charge_e": -0.76, "bader_charges_e": {"C1": -0.54, "H2": 0.0, "H3": 0.07, "N4": -1.03, "H5": 0.36, "H6": 0.37}, "work_function_eV": {"clean": 4.84, "with_it": 4.2}, "d_band_centre_of_the_bonded_atoms_when_clean_eV": -0.21, "largest_move_of_a_slab_atom_Å": 0.15, "wavenumbers_cm-1": "441i 130 182 281 406 468 481 558 608 683 748 891 1327 1479 2591 2965 3330 3439", "structure_Å": "C1 0.00 0.00 1.68; H2 0.18 -1.05 2.07; H3 -0.43 0.55 2.53; N4 1.92 0.58 2.16; H5 2.20 -0.29 2.63; H6 1.96 1.35 2.83; Mo(s) -1.04 0.99 0.05; Mo(s) -0.07 -1.59 0.05; Mo(s) 1.69 0.98 0.14"}}, "run_times": ["a search for a fragment's poses with the learned potential PET-MAD (70 atoms): 76 s on 16 vCPUs (AMD EPYC).", "a search for a step's saddles with the learned potential PET-MAD (70 atoms): 605 s on 16 vCPUs (AMD EPYC).", "rev-vdW-DF2 search for a saddle and its ends in our DFT code, with the learned potential PET-MAD choosing the steps (70 atoms): 542 s on 16 vCPUs (AMD EPYC).", "rev-vdW-DF2 relaxation of a slab in our DFT code (64 atoms): 29 s on 16 vCPUs (AMD EPYC).", "rev-vdW-DF2 single point on a slab in our DFT code, with a search for lower electronic states, 3 runs (64 to 70 atoms): 19 to 242 s each on 16 vCPUs (AMD EPYC).", "r²SCAN+rVV10 single point on a slab in our DFT code, with a search for lower electronic states, 2 runs (64 to 70 atoms): 111 to 123 s each on 16 vCPUs (AMD EPYC).", "optB88-vdW single point on a slab in our DFT code, with a search for lower electronic states, 2 runs (64 to 70 atoms): 37 to 44 s each on 16 vCPUs (AMD EPYC).", "RPBE single point on a slab in our DFT code, with a search for lower electronic states, 2 runs (64 to 70 atoms): 32 to 35 s each on 16 vCPUs (AMD EPYC).", "searches for saddles and their ends with a learned potential, and not DFT (70 atoms): 14 s on one shared H100.", "rev-vdW-DF2 force constants of an adsorbate by finite differences in our DFT code (70 atoms): 423 s on 16 vCPUs (AMD EPYC)."]}